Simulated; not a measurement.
{"formula": "Na2BeTe2", "space_group": "Ibam", "property": "band gap", "method": {"name": "HSE06, without phonons or spin–orbit coupling, but for the values that name the coupling", "program": "dft", "known_error": "In our tests on 150 semiconductors to which it gave 1 to 4 eV, HSE06 missed the measured gap by 0.3 eV on average, and was up to about 1 eV too narrow in ionic ones."}, "notes": ["HSE06's band edges were sought on its k-mesh, at points where the ground state's bands lie at or near their edges, and where its own levels pointed to a narrower gap. So a place that symmetry doesn't fix is usually taken from those bands, and is only rough.", "The change that spin–orbit coupling makes to the gap is from HSE06 made self-consistent with it.", "In our tests on 16 gaps under 4 eV, HSE06 with the coupling was 0.2 eV narrower than measured on average, and it can be 1 eV narrower in an ionic crystal.", "Coordinates of k are in the reciprocal axes of the conventional cell."], "structure": {"cell": {"a": 6.564, "b": 12.555, "c": 6.313}, "sites": [["Na", "8j", 0.1814, 0.3617, 0], ["Be", "4a", 0, 0, 0.25], ["Te", "8j", 0.2014, 0.1118, 0]], "relaxed_in": "r²SCAN+rVV10", "starting_structure": "a calculated one, made by putting other elements into a structure from the Materials Project or the Crystallography Open Database and relaxing it with the learned potential PET-OMat"}, "values": {"band_gap_eV": 2.98, "gap_type": "indirect", "valence_top_at": "Γ", "conduction_bottom_at": "near k = (0, 1, 0.2)", "least_direct_gap_eV": 3.16, "least_direct_gap_at": "Γ", "band_gap_with_spin_orbit_eV": 2.71, "least_direct_gap_with_spin_orbit_eV": 2.89}, "ground_state": {"method": "r²SCAN+rVV10", "program": "dft", "energy_above_hull_meV_per_atom": 14, "band_gap_eV": 2.62, "band_gap_with_spin_orbit_eV": 2.38, "magnetic_order": "none"}, "run_times": {"this_property": ["HSE06 single point with band energies, 2 runs (10 atoms): 6 s (16 k-points, bands at 1 k-point) and 18 s (32 k-points, bands at 7 k-points) on 16 vCPUs.", "HSE06+SOC single point with band energies (10 atoms, 16 k-points, bands at 1 k-point): 21 s on 16 vCPUs (AMD EPYC).", "Together these used 12 vCPU-minutes."]}}